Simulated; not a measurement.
{"material": "amorphous As₃₉Se₆₁", "nominal_atomic_percent": {"As": 39.0, "Se": 61.0}, "how_its_cells_were_made": "A learned potential (a NEP) cooled 6 melts of about 100 atoms (starting temperature 1200 K) at 0.7 K/ps, under 0.3 GPa, and another, PET-MAD, annealed them. VASP, in r²SCAN+rVV10 without spin, then relaxed each glass's atoms and volume at 0 K. The melts were cooled under a load, which was chosen to bring six trial glasses near their measured densities. So fast a quench leaves more disorder than a real glass has, and the composition may really crystallise or unmix.", "cell": "Number 1 of 6. One cell's values scatter about the glass's.", "atoms_in_the_cell": {"As": 38, "Se": 60}, "structure": {"method": "A learned potential's quench, last relaxed in r²SCAN+rVV10 by our DFT code.", "cubic_cell_side_angstrom": 14.063, "positions_angstrom": {"As": [[4.95, 2.82, 4.02], [4.11, 5.66, 12.68], [2.19, 5.26, 9.25], [7.18, 2.82, 1.12], [11.68, 5.69, 6.18], [6.77, 12.2, 8.99], [12.38, 9.21, 5.17], [12.08, 1.46, 2.12], [2.67, 13.48, 13.67], [3.09, 10.51, 5.38], [1.38, 7.39, 11.88], [1.84, 1.59, 12.74], [6.31, 9.67, 4.07], [3.8, 7.5, 7.11], [11.5, 9.74, 13.5], [13.14, 13.95, 7.43], [8.29, 2.07, 9.19], [8.37, 2.24, 3.19], [3.04, 1.69, 7.32], [5.54, 12.29, 1.32], [10.14, 6.28, 9.32], [11.7, 2.17, 9.51], [9.74, 12.83, 0.12], [6.75, 0.58, 6.28], [6.94, 8.66, 6.29], [0.23, 0.4, 2.59], [1.34, 7.8, 3.59], [3.97, 13.37, 7.59], [12.48, 1.15, 11.7], [4.37, 9.94, 13.24], [11.78, 6.9, 2.75], [11.57, 10.97, 8.96], [9.22, 10.17, 8.61], [8.7, 9.66, 1.58], [1.38, 3.36, 4.26], [7.39, 5.37, 11.01], [13.17, 6.75, 10.95], [9.07, 6.39, 0.2]], "Se": [[0.84, 8.95, 13.58], [12.79, 10.95, 6.91], [11.51, 6.27, 0.45], [3.66, 2.33, 11.31], [8.63, 7.34, 2.39], [10.45, 13.74, 2.27], [0.09, 6.52, 8.78], [0.07, 6.24, 2.31], [2.11, 1.16, 5.18], [11.21, 13.83, 8.95], [11.05, 10.1, 1.81], [12.18, 9.27, 10.44], [10.98, 4.91, 3.97], [9.35, 0.66, 12.77], [8.45, 10.66, 3.86], [13.41, 2.28, 7.83], [1.15, 11.4, 4.17], [9.27, 3.89, 0.7], [7.16, 0.95, 13.58], [3.92, 6.99, 9.46], [0.4, 13.29, 0.5], [3.43, 4.65, 3.82], [8.36, 11.28, 10.56], [4.73, 3.38, 13.12], [5.06, 6.64, 0.59], [8.71, 1.79, 6.79], [12.11, 13.74, 5.26], [7.04, 0.32, 3.94], [11.58, 12.13, 12.84], [0.64, 10.93, 12.23], [5.18, 2.65, 6.51], [13.24, 4.31, 10.84], [11.99, 1.96, 4.49], [6.2, 8.31, 13.48], [12.68, 3.23, 12.88], [9.71, 4.75, 11.19], [5.75, 6.55, 6.11], [5.29, 9.58, 7.71], [1.22, 2.53, 2.0], [0.18, 7.78, 5.71], [2.6, 5.02, 6.94], [6.99, 4.09, 4.05], [5.03, 11.71, 4.59], [6.65, 3.86, 9.25], [1.77, 5.53, 13.3], [0.5, 9.79, 2.56], [2.07, 12.1, 6.91], [4.08, 0.2, 1.36], [5.8, 11.87, 12.99], [8.29, 11.86, 7.13], [10.67, 7.89, 6.22], [9.39, 8.98, 12.87], [3.86, 10.56, 1.44], [3.5, 10.78, 10.05], [7.95, 7.26, 9.6], [0.65, 0.45, 11.0], [3.58, 13.11, 10.01], [1.17, 10.29, 10.07], [9.7, 4.88, 7.37], [6.48, 0.55, 9.56]]}}, "density": {"method": "The volume that VASP's r²SCAN+rVV10 gave after the learned potential's quench.", "known_error": "It was about 4% under the measured density in 32 chalcogenide glasses and films.", "g_per_cm3": 4.53}, "thermal_conductivity": {"method": "Calculated by the harmonic theory of Allen and Feldman, in r²SCAN+rVV10 without spin, by our plane-wave PAW DFT code. That relaxed the cell's atoms again at its volume, to 0.003 eV/Å, and found its force constants by perturbation theory, at 300 eV and Γ. They were interpolated to 4×4×4 wavevectors. The long-ranged forces of the Born charges are left out in this cell, where the filled and empty levels at that k-point, which may be a defect's, lie within 0.5 eV, and the levels there are smeared by 0.05 eV. A mode's diffusivity sums its couplings to the others by the heat flux, and we gave that sum's delta function a Gaussian's standard deviation of 0.38 meV, which is four spacings of the lower half of the modes. The modes have Bose–Einstein statistics, and the structure is frozen at every temperature. Anharmonicity, the long free paths of sound waves, any electrons' heat and a film's interfaces are left out.", "known_error": "It usually reads low, and it failed its check on changes. For about 35 chalcogenide glasses and films at room temperature, it gave a median of about 0.75 of the measured value, and 0.6 to 1.15 for eight in ten. Most bulk selenides read about 0.7, as did Ge₂Sb₂Te₅, the best-measured film, while one laboratory's films and two Te-rich glasses mostly read high. It followed the changes among bulk Ge–Ga–Se glasses, but among like tellurides it did worse than assuming none. Other temperatures are unchecked, and many such glasses soften or crystallise below 600 K.", "at_300_k_w_per_m_k": 0.147, "along_x_y_and_z_at_300_k_w_per_m_k": [0.132, 0.171, 0.138], "by_temperature_w_per_m_k": {"100 K": 0.132, "150 K": 0.14, "200 K": 0.144, "250 K": 0.146, "300 K": 0.147, "400 K": 0.148, "500 K": 0.148, "600 K": 0.149}}, "run_times": ["r²SCAN+rVV10 relaxation, perturbation theory and Allen–Feldman sums in our DFT code (98 atoms): 816 s on 16 vCPUs (AMD EPYC)."]}